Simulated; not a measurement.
{"material": "amorphous SiO₂/largely crystalline HfO₂ with an oxide layer of 75% Al and 25% Lu", "family": "dipole layers between amorphous silica and largely crystalline hafnia", "design": {"dopant": "Al", "codopant": "Lu", "share": 25}, "added_cations_1e14_per_cm2": {"Al": 5.44, "Lu": 1.81}, "method": "Learned potentials made this structure. NEP89 quenched the two films, and PET-MAD relaxed them, and then, with every mass set to 25 u, melted the middle of the stack at 5000 K, held it at 3200 K for 4.5 ps, cooled it to 1400 K in 9 ps and then to 100 K, and relaxed it. r²SCAN at 500 eV (PAW, Γ point, dipole correction) then relaxed it for up to 12 steps, towards 0.12 eV/Å. Atoms tagged 0 stayed where the potentials put them, and those tagged 2 moved as one body. The undoped stacks' and crystalline oxides' values were calculated beforehand in the DFT code, with the same PAW files. A threshold shift is the vacuum step of a blank, which is the same stack with a layer of HfO₂, less this stack's.", "check_against_measurements": "This method missed its check: for six elements, differences between mean shifts were 0.32 V off, where 0.25 was allowed and predicting no change gives 0.44. That supports a large change's direction, and not its size. The other quantities are unchecked. Measured with Al alone, in other stacks: +40 mV for each 10¹⁴/cm² (Suarez-Segovia et al., IEEE Electron Device Letters), and +0.12 V for 0.56 nm of its oxide (Zheng et al., IEEE Transactions on Electron Devices, 2022). No measured shift was compared for Lu.", "limits": "There is no silicon channel, gate metal or fixed charge, and the layer was put at the interface by hand. The potentials have no explicit long-range electrostatics. PET-MAD's energies favour large dipoles more than r²SCAN's do, so it probably exaggerates differences between layers. The slab's free faces can set its gap. The melt's height is fixed by an assumed volume for each oxide, which the added thickness mostly repeats.", "note": "This is one small glass. Its step scatters from glass to glass by 0.6 to 1.2 V, depending on the layer, so only the mean of many is a prediction. A state's shares are as the DFT code divides it among the atoms, and another division would give other shares.", "zero_of_the_shifts": "The blank only adds HfO₂ to HfO₂, which should shift nothing, yet its vacuum step lies 0.26 ± 0.05 V from that of the stack with no layer, for an unknown cause. So the zero of these shifts is unsure by about that much, and those from the blank were mostly more negative than the measured ones. This layer's mean shift is negative from the blank and positive from the stack with no layer, so the calculation doesn't show which way it moves a threshold.", "threshold_shift_of_all_cells_V": {"mean": -0.041, "standard_error": 0.077, "cells": 127, "mean_from_the_stack_with_no_layer": 0.223}, "r2SCAN": {"vacuum_step_hafnia_less_silica_eV": -1.565, "slab_gap_eV": 4.032, "highest_filled_state_shares": {"Si": 0.01, "O": 0.94, "Hf": 0.0, "Al": 0.04, "Lu": 0.0}, "lowest_empty_state_shares": {"Si": 0.0, "O": 0.38, "Hf": 0.61, "Al": 0.0, "Lu": 0.0}, "threshold_shift_V": 0.192, "largest_force_left_eV_per_angstrom": 0.066, "dopants": {"Al": {"effective_coordination_number": 4.05, "oxygen_bond_angstrom": 1.782, "share_of_its_oxygens_on_Si": 0.55, "share_of_its_oxygens_on_Hf": 0.3}, "Lu": {"effective_coordination_number": 6.0, "oxygen_bond_angstrom": 2.27, "share_of_its_oxygens_on_Si": 0.33, "share_of_its_oxygens_on_Hf": 0.67}}, "Si_O_Si_bridges": 40, "oxygens_on_one_Si": 16, "O_O_bonds": 0}, "structure_from_the_learned_potentials": {"cell_angstrom": [10.5, 10.5, 29.0], "elements": "Si Si Si O Si O Si O O O O Si Si Si Si O O Si O Si Si O O Si O Si O O Si O O Si O Si O Si Si O Si Si Si O O O O O O O O Si O O O O Si O O O O O O O O O O O O O O O O O O Hf Hf O O O O O O O O O Hf O O O O O O O O Hf O O O Hf O Hf O O Hf O Hf Hf Hf O O O Hf O O Hf Hf O O Hf O O Hf Hf O O O Hf Hf O O Hf Hf O Hf O O O O Hf Hf O O Hf O O O Al O O O O O Al O Lu Al Lu O O Al O O O Al Al", "tags": "10111100011101110101110110100110100001000111000001010100100100000101011121111211211122212221211122121122112222222211222211212111121121211212122111111111111111111111", "positions_angstrom": [[0.375, 6.539, 16.344], [4.583, 10.281, 6.348], [4.492, 6.172, 10.644], [8.115, 1.99, 12.285], [6.147, 8.292, 15.146], [8.214, 4.094, 10.374], [7.96, 3.932, 8.734], [3.571, 0.845, 5.59], [2.392, 4.998, 7.852], [2.073, 1.505, 12.428], [5.69, 6.969, 9.873], [8.207, 5.421, 11.417], [2.43, 1.911, 6.107], [2.766, 0.251, 11.676], [4.437, 3.194, 10.559], [3.145, 0.6, 10.131], [4.439, 0.126, 7.951], [1.714, 2.974, 11.87], [9.932, 1.533, 7.606], [9.436, 1.699, 11.392], [3.837, 10.329, 14.266], [1.681, 9.554, 11.721], [4.771, 2.489, 9.129], [0.107, 9.303, 11.837], [4.913, 4.679, 10.301], [3.667, 1.329, 8.753], [3.084, 6.546, 9.973], [2.744, 3.464, 5.679], [8.448, 7.494, 6.905], [0.873, 8.075, 16.346], [4.006, 10.345, 12.629], [3.612, 7.319, 6.635], [1.935, 4.133, 12.916], [7.721, 10.218, 6.167], [0.664, 5.128, 5.986], [2.115, 6.365, 8.684], [6.062, 6.389, 8.374], [2.318, 10.0, 14.736], [2.249, 4.91, 6.227], [8.604, 1.15, 8.46], [9.87, 1.815, 6.003], [2.794, 3.236, 10.666], [10.198, 8.717, 10.4], [8.652, 6.613, 10.399], [9.361, 3.34, 5.665], [0.924, 1.578, 5.538], [7.606, 2.42, 8.275], [9.434, 7.773, 8.183], [8.337, 8.736, 5.865], [9.876, 7.333, 9.635], [4.711, 6.505, 7.514], [5.233, 2.562, 11.802], [7.852, 10.403, 7.779], [4.07, 1.343, 14.919], [9.651, 4.77, 6.409], [9.295, 4.494, 7.982], [0.661, 6.381, 9.405], [6.132, 10.405, 5.821], [3.072, 6.178, 5.579], [9.927, 6.4, 17.644], [4.128, 8.732, 6.049], [7.008, 7.414, 7.599], [8.808, 6.131, 6.075], [6.715, 4.896, 8.363], [2.352, 7.602, 7.645], [6.808, 5.519, 12.198], [8.712, 0.802, 5.423], [1.521, 6.825, 13.204], [2.51, 1.845, 7.734], [9.026, 1.049, 9.984], [4.24, 6.182, 12.278], [0.142, 2.762, 11.358], [8.73, 1.64, 23.503], [3.17, 6.603, 19.364], [9.19, 0.101, 19.346], [4.99, 1.172, 17.265], [3.788, 6.468, 17.547], [8.7, 3.39, 21.549], [9.932, 3.292, 17.831], [9.836, 0.265, 12.179], [1.046, 8.626, 23.577], [4.824, 8.777, 19.452], [10.063, 0.195, 17.606], [9.755, 4.949, 19.88], [4.855, 5.128, 22.033], [8.734, 8.632, 23.513], [8.698, 10.379, 21.557], [2.16, 4.867, 19.391], [5.975, 3.381, 21.737], [3.485, 1.632, 23.515], [8.703, 6.89, 21.548], [4.61, 1.462, 19.916], [0.73, 6.884, 21.748], [4.029, 3.493, 19.24], [7.975, 1.819, 19.549], [5.982, 3.275, 18.671], [3.486, 8.623, 23.503], [7.444, 6.881, 23.129], [2.368, 2.384, 18.668], [10.11, 5.136, 22.034], [7.287, 6.988, 18.976], [6.242, 8.357, 16.734], [7.439, 3.386, 23.129], [3.451, 6.862, 21.555], [9.147, 6.88, 19.378], [3.191, 9.982, 19.388], [10.11, 8.631, 22.046], [3.445, 10.385, 21.558], [3.446, 3.372, 21.549], [3.484, 5.119, 23.509], [10.111, 1.634, 22.041], [1.044, 1.634, 23.572], [1.041, 5.134, 23.567], [7.442, 10.383, 23.137], [0.947, 9.985, 16.157], [9.686, 0.25, 15.088], [0.723, 3.384, 21.751], [2.195, 10.379, 23.147], [6.295, 8.629, 23.561], [0.724, 10.381, 21.763], [7.951, 3.675, 18.427], [6.274, 1.119, 18.756], [6.289, 5.132, 23.558], [2.181, 8.394, 19.556], [8.731, 5.14, 23.5], [0.708, 3.388, 19.362], [3.042, 1.762, 16.65], [4.799, 9.109, 14.729], [7.28, 9.852, 18.831], [2.194, 6.875, 23.14], [8.281, 0.124, 13.774], [1.562, 5.463, 16.248], [4.854, 1.633, 22.039], [9.821, 8.702, 19.884], [6.292, 1.638, 23.562], [0.011, 1.592, 19.997], [1.17, 1.753, 16.033], [4.862, 8.627, 22.036], [9.65, 2.028, 16.222], [5.97, 10.382, 21.753], [7.678, 1.922, 17.107], [2.194, 3.38, 23.138], [5.976, 6.878, 21.738], [4.662, 5.266, 19.95], [6.765, 1.356, 14.273], [3.312, 5.34, 16.289], [9.902, 8.456, 13.003], [3.889, 5.421, 14.6], [9.852, 6.379, 15.055], [9.291, 5.507, 12.656], [3.876, 3.682, 16.911], [10.345, 6.777, 13.381], [6.3, 6.731, 14.622], [6.016, 2.69, 15.933], [6.527, 2.563, 12.949], [8.144, 5.075, 14.793], [7.368, 9.056, 14.366], [7.39, 4.475, 16.727], [5.491, 5.592, 13.525], [6.224, 3.953, 14.08], [2.527, 10.412, 17.54], [9.059, 3.194, 14.841], [2.714, 5.648, 13.263], [6.344, 8.354, 18.436]]}, "structure_after_r2SCAN": {"cell_angstrom": [10.5, 10.5, 29.0], "elements": "Si Si Si O Si O Si O O O O Si Si Si Si O O Si O Si Si O O Si O Si O O Si O O Si O Si O Si Si O Si Si Si O O O O O O O O Si O O O O Si O O O O O O O O O O O O O O O O O O Hf Hf O O O O O O O O O Hf O O O O O O O O Hf O O O Hf O Hf O O Hf O Hf Hf Hf O O O Hf O O Hf Hf O O Hf O O Hf Hf O O O Hf Hf O O Hf Hf O Hf O O O O Hf Hf O O Hf O O O Al O O O O O Al O Lu Al Lu O O Al O O O Al Al", "tags": "10111100011101110101110110100110100001000111000001010100100100000101011121111211211122212221211122121122112222222211222211212111121121211212122111111111111111111111", "positions_angstrom": [[0.617, 6.332, 16.273], [4.583, 10.281, 6.348], [4.516, 6.132, 10.651], [8.208, 1.897, 12.259], [6.365, 8.153, 15.106], [8.271, 4.069, 10.358], [7.96, 3.932, 8.734], [3.571, 0.845, 5.59], [2.392, 4.998, 7.852], [2.191, 1.423, 12.471], [5.694, 6.952, 9.877], [8.305, 5.384, 11.393], [2.43, 1.911, 6.107], [2.868, 0.187, 11.674], [4.495, 3.155, 10.581], [3.17, 0.59, 10.13], [4.439, 0.126, 7.951], [1.801, 2.896, 11.933], [9.932, 1.533, 7.606], [9.529, 1.621, 11.376], [4.041, 10.165, 14.203], [1.793, 9.482, 11.7], [4.771, 2.489, 9.129], [0.224, 9.229, 11.814], [4.974, 4.642, 10.334], [3.667, 1.329, 8.753], [3.1, 6.486, 9.977], [2.744, 3.464, 5.679], [8.448, 7.494, 6.905], [1.099, 7.87, 16.293], [4.144, 10.233, 12.562], [3.612, 7.319, 6.635], [2.013, 4.04, 13.001], [7.721, 10.218, 6.167], [0.664, 5.128, 5.986], [2.115, 6.365, 8.684], [6.062, 6.389, 8.374], [2.537, 9.814, 14.688], [2.249, 4.91, 6.227], [8.604, 1.15, 8.46], [9.87, 1.815, 6.003], [2.859, 3.206, 10.728], [10.266, 8.699, 10.374], [8.674, 6.617, 10.398], [9.361, 3.34, 5.665], [0.924, 1.578, 5.538], [7.606, 2.42, 8.275], [9.434, 7.773, 8.183], [8.337, 8.736, 5.865], [9.893, 7.326, 9.622], [4.711, 6.505, 7.514], [5.316, 2.485, 11.791], [7.852, 10.403, 7.779], [4.297, 1.16, 14.866], [9.651, 4.77, 6.409], [9.295, 4.494, 7.982], [0.666, 6.362, 9.4], [6.132, 10.405, 5.821], [3.072, 6.178, 5.579], [10.208, 6.154, 17.591], [4.128, 8.732, 6.049], [7.008, 7.414, 7.599], [8.808, 6.131, 6.075], [6.715, 4.896, 8.363], [2.352, 7.602, 7.645], [6.939, 5.459, 12.214], [8.712, 0.802, 5.423], [1.694, 6.746, 13.205], [2.51, 1.845, 7.734], [9.082, 1.012, 9.966], [4.342, 6.114, 12.29], [0.243, 2.673, 11.386], [9.171, 1.42, 23.449], [3.558, 6.37, 19.33], [9.533, -0.102, 19.307], [5.249, 0.959, 17.233], [4.079, 6.248, 17.488], [9.14, 3.171, 21.494], [10.242, 3.088, 17.781], [9.951, 0.187, 12.149], [1.486, 8.406, 23.522], [5.213, 8.552, 19.409], [10.337, 0.011, 17.548], [10.19, 4.775, 19.845], [5.295, 4.908, 21.978], [9.174, 8.412, 23.458], [9.138, 10.159, 21.502], [2.534, 4.645, 19.352], [6.415, 3.162, 21.682], [3.925, 1.413, 23.46], [9.143, 6.67, 21.493], [5.018, 1.253, 19.872], [1.17, 6.665, 21.693], [4.381, 3.259, 19.21], [8.314, 1.632, 19.457], [6.3, 3.056, 18.543], [3.926, 8.403, 23.449], [7.884, 6.661, 23.075], [2.715, 2.162, 18.643], [10.55, 4.916, 21.98], [7.654, 6.785, 18.917], [6.491, 8.249, 16.694], [7.879, 3.166, 23.075], [3.891, 6.642, 21.5], [9.512, 6.688, 19.341], [3.573, 9.761, 19.328], [10.551, 8.411, 21.991], [3.885, 10.165, 21.504], [3.886, 3.153, 21.495], [3.924, 4.899, 23.455], [10.551, 1.414, 21.987], [1.484, 1.414, 23.517], [1.481, 4.914, 23.512], [7.882, 10.163, 23.083], [1.19, 9.779, 16.125], [9.894, 0.085, 15.042], [1.163, 3.164, 21.696], [2.635, 10.16, 23.092], [6.735, 8.409, 23.506], [1.164, 10.161, 21.709], [8.267, 3.49, 18.328], [6.635, 0.904, 18.638], [6.73, 4.912, 23.504], [2.589, 8.173, 19.545], [9.171, 4.92, 23.445], [1.041, 3.182, 19.298], [3.308, 1.537, 16.621], [5.015, 8.947, 14.65], [7.644, 9.643, 18.778], [2.634, 6.656, 23.085], [8.456, 0.011, 13.754], [1.812, 5.262, 16.172], [5.294, 1.413, 21.984], [10.217, 8.496, 19.816], [6.732, 1.419, 23.508], [0.368, 1.378, 19.938], [1.441, 1.547, 15.998], [5.302, 8.407, 21.982], [9.941, 1.861, 16.135], [6.41, 10.163, 21.698], [7.965, 1.749, 17.012], [2.635, 3.16, 23.083], [6.416, 6.658, 21.684], [5.058, 5.035, 19.887], [6.931, 1.219, 14.251], [3.559, 5.126, 16.255], [10.056, 8.351, 12.974], [4.089, 5.26, 14.566], [10.07, 6.191, 15.003], [9.446, 5.436, 12.581], [4.154, 3.476, 16.838], [10.517, 6.674, 13.338], [6.491, 6.592, 14.615], [6.236, 2.554, 15.925], [6.621, 2.416, 12.927], [8.36, 4.881, 14.683], [7.58, 8.919, 14.322], [7.694, 4.298, 16.647], [5.644, 5.484, 13.511], [6.398, 3.812, 14.048], [2.78, 10.187, 17.51], [9.341, 3.024, 14.748], [2.856, 5.541, 13.297], [6.706, 8.149, 18.383]]}, "run_times": ["melt and quench of 2 cells with the learned potential PET-MAD, 64 runs (164 atoms): 2,126 to 6,002 s each on 4 vCPUs (AMD EPYC, Intel Xeon).", "r²SCAN relaxation, 128 runs (164 atoms): 113 to 1,000 s each on 16 vCPUs (AMD EPYC, Intel Xeon).", "HSE06 single point, 4 runs (164 atoms): 379 to 558 s each on 16 vCPUs (AMD EPYC)."]}